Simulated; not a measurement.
{"kind": "a ferroelectric domain wall's energy and its barrier to moving", "material": "HfO₂", "phase": "the polar orthorhombic phase (Pca2₁), with its long axis a, its polar and spacer layers of oxygen stacked along b, and its polar axis c. Its non-polar parent is taken as the cubic fluorite", "condition": "a bulk crystal strained across its polar axis, by 0% along a and +3% along b, with c relaxed, as in a film", "wall": "180° wall on (100), with the tetragonal pattern reversed and the polar layers in register", "domains": "B is A under the operation (a,b,−c) about a cation's site of the cubic fluorite. The tetragonal pattern is the oxygen columns' alternating shift along a.", "route": "As the wall moves, the threefold oxygens pass through the cations' plane, into the next tetrahedron along c.", "method": "Plane-wave PAW DFT at 0 K, with no applied field and no zero-point energy, in our DFT code, whose builds are named with the runs below. The main method is r²SCAN+rVV10, on whose forces the structures were relaxed. The periodic cell has 120 sites and two walls, and is 52 Å long. Its first two vectors are the single domain's, and its third was free, under that domain's own stress, so that the energies are enthalpies. The two domains were joined at a plane and relaxed, from 1 start. The learned potential PET-MAD then relaxed 15 shaken or shifted copies of one wall, and DFT tried 1 of the other forms that it found. The step is a climbing elastic band of 7 images, on which one wall moves by 2.62 Å to its next like place, everywhere at once. PET-MAD relaxed 2 starting paths, and DFT 1 of them, with steps that the potential proposed. For those starts and steps, a rough term for long-range electric fields was added to the potential. All that was done again in r²SCAN and PBEsol, each from its own relaxed crystal. The values in LDA and HSE06 are single points on the main method's structures, stretched to each one's own lattice, which tend to agree better than separate relaxations would. Our DFT code's energies are on a 4×4×1 k-mesh through Γ, where the relaxations had it shifted, at a cutoff of 540 eV (510 in HSE06). Its search for lower electronic states was on for each of those points, which were closed shells, without spin. A real wall moves far more easily, by small nuclei and with the help of heat.", "numerical_checks": "In a few early wurtzites and PbTiO₃, VASP's wall energies and barriers on the same structures lay within 3% of these. In 19 walls a search three times as wide changed no energy by over 0.1%, and lowered no barrier by over 3.4 mJ/m² (7%). In short cells of 17 wurtzites and PbTiO₃ the RPA's wall energies lay 3 to 14% over r²SCAN's, and its barriers within 9%. In AgI, CuI and CuBr its energies were 25 to 290% higher, and its barriers up to 41%. In nine fluorites its energies lay within 3%, but for the Pbca wall's, which were about 10 mJ/m² (35 to 71%) lower, and its barriers were up to 54% higher. In longer cells GaN's values moved by under 1%, and the energy and barrier of PbTiO₃'s 90° wall by 1.5 and 11%.", "series": ["The 180° wall on (100), with the tetragonal pattern reversed and the polar layers in register, moving so that the threefold oxygens pass through the cations' plane, into the next tetrahedron along c, in bulk HfO₂ that is strained across its polar axis, changing the strain along b"], "lab_check": "No measured wall energy, barrier or binding energy was found for HfO₂ or ZrO₂, so these values are unchecked. Of the first twelve 180° walls calculated in Hf₀.₅Zr₀.₅O₂, the main method's lowest is the one that is locally Pbca, which is the one that has been imaged (PMC8814215). That is a weak test, since earlier calculations agree. A preprint's line scans find more La at two of HfO₂'s walls than in the domains (arXiv:2603.15041), and our mark, set beforehand, was that La paired with a vacancy binds by over 0.05 eV at more than half of the walls. It does so at four of the six that were calculated, one of them by only 0.07 eV, and the other two give no binding, since the vacancy hops. That too is weak, as it tests only a sign, and our rule for telling a hop was settled after those runs.", "wall_energy_mJ_per_m2": {"r²SCAN+rVV10": 313.1, "r²SCAN": 330.7, "PBEsol": 301.7, "LDA": 304.4, "HSE06": 351.7}, "barrier_to_one_step_mJ_per_m2": {"r²SCAN+rVV10": 23.3, "r²SCAN": 29.2, "PBEsol": 28.0, "LDA": 25.8, "HSE06": 33.8}, "agreement": "The methods agree on the sign of the wall's energy, and span 14% of the largest value. The methods agree on the sign of the barrier, and span 31% of the largest value.", "frame": "The wall lies in the xy plane, with the domain A above it and B below, and a step moves it upwards, so that B grows. From the non-polar parent, A's cations are shifted against its anions towards +x, and B's towards −x, and at a 90° wall both towards +z as well. A row is a line of atoms along x.", "in_r²SCAN+rVV10": {"single_domain": {"lattice_Å": {"a": 5.231, "b": 5.168, "c": 4.995}, "tensile_stress_GPa": {"a": 3.2, "b": 11.3, "c": 0.0}, "change_of_polarisation_as_the_wall_passes_by_Berry_phases_µC_per_cm2": 137.2}, "expansion_across_the_wall_pm": -6, "offset_of_A's_cation_lattice_from_B's_along_x_and_y_pm": [-14, -10], "rows_across_the_wall": {"columns": "element, height above the wall (Å), shift along x (Å) from the middle of its four cations in the cubic parent", "rows": ["O -6.5 0.559", "O -6.5 0.005", "O -3.9 0.578", "O -3.9 0.009", "O -1.3 0.813", "O -1.3 -0.039", "O 1.3 -0.813", "O 1.3 0.039", "O 3.9 -0.578", "O 3.9 -0.009", "O 6.5 -0.559", "O 6.5 -0.005"]}, "bonds_and_charges": {"about": "An ion's neighbours are the counter-ions within 1.27 times the mean of its three shortest bonds.", "in_a_domain": {"Hf": {"ions_by_number_of_neighbours": {"7": 4}, "shortest_mean_longest_bond_Å": [2.054, 2.157, 2.253], "least_and_most_Bader_charge": [2.74, 2.74]}, "O": {"least_and_most_Bader_charge": [-1.37, -1.36]}}, "within_2.9_Å_of_the_wall": {"Hf": {"ions_by_number_of_neighbours": {"7": 6}, "shortest_mean_longest_bond_Å": [2.049, 2.163, 2.339], "least_and_most_Bader_charge": [2.72, 2.74]}, "O": {"least_and_most_Bader_charge": [-1.37, -1.35]}}, "the_same_at_the_top_of_the_step": {"Hf": {"ions_by_number_of_neighbours": {"6": 1, "7": 3}, "shortest_mean_longest_bond_Å": [2.025, 2.158, 2.284], "least_and_most_Bader_charge": [2.72, 2.73]}, "O": {"least_and_most_Bader_charge": [-1.38, -1.35]}}}, "step": {"wall's_area_in_the_cell_Å2": 25.8, "images'_energies_meV": [0, 19, 37, 12, 14, 32, 37, 10, 0], "share_of_the_step's_dipole_by_formal_charges": [0.0, 0.12, 0.26, 0.44, 0.56, 0.67, 0.74, 0.92, 1.0], "furthest_move": "O, by 0.78 Å", "field_that_would_tilt_every_image_below_the_start_to_first_order_MV_per_cm": 2.8}}, "in_r²SCAN": {"lattice_Å": {"a": 5.246, "b": 5.181, "c": 5.011}, "tensile_stress_GPa": {"a": 3.0, "b": 11.2, "c": 0.0}, "change_of_polarisation_as_the_wall_passes_by_Berry_phases_µC_per_cm2": 140.1}, "in_PBEsol": {"lattice_Å": {"a": 5.228, "b": 5.168, "c": 4.992}, "tensile_stress_GPa": {"a": 3.0, "b": 10.7, "c": 0.0}, "change_of_polarisation_as_the_wall_passes_by_Berry_phases_µC_per_cm2": 136.6}, "band_edges": {"about": "On the k-mesh, with the potentials lined up in the middles of the domains.", "r²SCAN+rVV10": {"gap_of_a_single_domain_eV": 4.906, "gap_of_the_cell_with_walls_eV": 4.887, "shifts_of_its_valence_and_conduction_edges_eV": [-0.03, -0.05]}, "HSE06": {"gap_of_a_single_domain_eV": 6.05, "gap_of_the_cell_with_walls_eV": 5.999, "shifts_of_its_valence_and_conduction_edges_eV": [-0.01, -0.07]}}, "structure_in_r²SCAN+rVV10": {"about": "The atoms within 5.5 Å of the plane where the domains were joined, in Å.", "cell": [[4.995, 0.0, 0.0], [0.0, 5.168, 0.0], [0.0, -0.206, 52.184]], "atoms": ["Hf 0.069 -0.032 -5.038", "Hf 2.568 2.720 -5.368", "O 1.332 3.722 -3.838", "O 3.823 3.747 -3.983", "O -0.584 0.952 -3.241", "O 1.882 0.972 -4.514", "Hf 0.099 2.721 -2.436", "Hf 2.545 -0.040 -2.761", "O 1.247 4.242 -1.256", "O 3.742 4.029 -1.362", "O -0.303 1.801 -0.616", "O 2.002 1.771 -1.932", "Hf -0.086 -0.083 0.158", "Hf 2.583 2.666 -0.159", "O 1.250 3.509 1.255", "O 3.749 3.722 1.361", "O 0.494 0.813 1.931", "O 2.799 0.781 0.615", "Hf -0.048 2.623 2.760", "Hf 2.398 -0.137 2.435", "O 1.164 4.030 3.837", "O 3.668 4.004 3.982", "O 0.614 1.611 4.512", "O 3.080 1.632 3.240", "Hf -0.072 -0.136 5.367", "Hf 2.427 2.615 5.037"]}, "run_times": ["r²SCAN+rVV10 relaxation of the unit cell in our DFT code, with starts or steps proposed by the learned potential PET-MAD, and its Berry phases, 2 runs (12 atoms): 73 to 75 s each on 8 vCPUs (AMD EPYC).", "r²SCAN+rVV10 relaxations and elastic bands of a clean wall in our DFT code, with starts or steps proposed by the learned potential PET-MAD and a rough term for long-range fields (120 atoms): 2,802 s on 16 vCPUs (Intel Xeon).", "r²SCAN+rVV10 single points in our DFT code, with a search for lower electronic states (120 atoms): 737 s on 16 vCPUs (AMD EPYC).", "LDA relaxation of the unit cell in our DFT code, with starts or steps proposed by the learned potential PET-MAD, and its Berry phases, 2 runs (12 atoms): 55 to 109 s each on 8 vCPUs (AMD EPYC, Intel Xeon).", "LDA single points in our DFT code, with a search for lower electronic states (120 atoms): 261 s on 16 vCPUs (AMD EPYC).", "HSE06 relaxation of the unit cell in our DFT code, with starts or steps proposed by the learned potential PET-MAD, 2 runs (12 atoms): 63 to 84 s each on 8 vCPUs (AMD EPYC, Intel Xeon).", "HSE06 single points in our DFT code, with a search for lower electronic states (120 atoms): 8,066 s on 32 vCPUs (Intel Xeon).", "r²SCAN relaxation of the unit cell in our DFT code, with starts or steps proposed by the learned potential PET-MAD, and its Berry phases, 2 runs (12 atoms): 61 to 62 s each on 8 vCPUs (AMD EPYC).", "r²SCAN relaxations and elastic bands of a clean wall in our DFT code, with starts or steps proposed by the learned potential PET-MAD and a rough term for long-range fields (120 atoms): 4,879 s on 16 vCPUs (AMD EPYC 9755).", "r²SCAN single points in our DFT code, with a search for lower electronic states (120 atoms): 808 s on 16 vCPUs (AMD EPYC).", "PBEsol relaxation of the unit cell in our DFT code, with starts or steps proposed by the learned potential PET-MAD, and its Berry phases, 2 runs (12 atoms): 63 to 90 s each on 8 vCPUs (AMD EPYC).", "PBEsol relaxations and elastic bands of a clean wall in our DFT code, with starts or steps proposed by the learned potential PET-MAD and a rough term for long-range fields (120 atoms): 2,327 s on 16 vCPUs (AMD EPYC).", "PBEsol single points in our DFT code, with a search for lower electronic states (120 atoms): 217 s on 16 vCPUs (AMD EPYC)."]}